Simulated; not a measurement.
{"formula": "Ba2RuOF6", "space_group": "Cc", "property": "piezoelectric response", "method": {"name": "r²SCAN, from the Berry phases and stresses of strained cells, the Born charges and the vibrations at Γ, at 0 K", "program": "dft", "known_error": "In our tests of r²SCAN on three crystals like wurtzite, d₃₃ was 2 to 20% from the measured one, and a soft crystal's coefficients, or those whose electrons' and atoms' parts largely cancel, can be much further off."}, "notes": ["The coefficients are the independent ones of one domain, in Voigt's notation, with x along a and y in the plane of a and b. e is for a held strain, and d for a free crystal. Both change sign in the inverted crystal."], "caution": "Some of these results are doubtful; see the notes after them.", "structure": {"cell": {"a": 11.495, "b": 9.312, "c": 7.135, "beta": 125.66}, "sites": [["Ba", "4a", 0, 0.1204, 0], ["Ba", "4a", 0.2012, 0.3312, 0.6565], ["Ru", "4a", 0.3725, 0.0027, 0.5367], ["O", "4a", 0.3669, 0.0388, 0.7821], ["F", "4a", -0.0027, 0.1537, 0.3674], ["F", "4a", 0.0634, 0.4072, 0.1817], ["F", "4a", 0.1783, 0.09, 0.8711], ["F", "4a", 0.2769, 0.1924, 0.3923], ["F", "4a", 0.3175, 0.4612, 0.0513], ["F", "4a", 0.4708, 0.1799, 0.1883]], "relaxed_in": "r²SCAN", "starting_structure": "a guess, made by putting other elements into another crystal's structure, and relaxing or resizing it with learned potentials"}, "values": {"largest_longitudinal_e_C_per_m2": null, "largest_longitudinal_d_pC_per_N": null, "largest_shear_d_pC_per_N": null, "size_of_hydrostatic_d_pC_per_N": null, "largest_longitudinal_g_mV_m_per_N": null, "largest_thickness_coupling_k2_percent": null, "largest_shear_thickness_coupling_k2_percent": null, "largest_clamped_film_e31f_C_per_m2": null, "largest_harvesting_figure_GPa": null, "e_C_per_m2": null, "d_pC_per_N": null}, "ground_state": {"method": "r²SCAN", "program": "dft", "energy_above_hull_meV_per_atom": 6, "magnetic_order": "none"}, "notes_on_the_results": {"notes": ["The numbers that follow are only as calculated, and are too unsure to count as results. In r²SCAN the least direct gap is only 0.18 eV, under our limit of 0.3 eV, below which the response to a field may not be converged.", "Piezoelectric stress coefficients, with x along a and y in the plane of a and b: e₁₁ = −0.14, e₁₂ = 0.11, e₁₃ = −0.14, e₁₅ = −0.07, e₂₄ = −0.13, e₂₆ = −0.10, e₃₁ = 0.00, e₃₂ = −0.22, e₃₃ = −0.02 and e₃₅ = −0.04 C/m².", "Elastic constants, with the atoms free and no field: C₁₁ = 107, C₁₂ = 40.5, C₁₃ = 57.9, C₂₂ = 86.0, C₂₃ = 42.2, C₃₃ = 150, C₄₄ = 32.9, C₅₅ = 52.0, C₆₆ = 29.9, C₁₅ = −25.3, C₂₅ = 8.1, C₃₅ = −38.3 and C₄₆ = 0.3 GPa.", "The longitudinal e is largest in size along (x, y, z) = (0.40, 0.70, 0.59), at −0.22 C/m². Of that, 0.00 comes from the electrons with the atoms held, and −0.22 from the atoms' shifts.", "A plate's most nearly longitudinal thickness vibration has a coupling k² of up to 0.6%, with the plate's normal along (x, y, z) = (0.81, 0.00, 0.58). Along it, the static permittivity with the cell held is 9.4, and the stiffness against stretching is 80 GPa. A shear thickness vibration's k² is up to 0.7%, with the normal along b. Its motion is along (x, y, z) = (0.14, 0.00, 0.99), with an e of 0.15 C/m² in size and a stiffness at zero field of 33.0 GPa. The static permittivity along that normal is 10.8.", "In a film that its substrate holds in the plane, the transverse coefficient e₃₁,f, which is the charge on its faces for a stretch in the plane, is up to 0.26 C/m² in size, with the film's normal along (x, y, z) = (−0.48, 0.00, 0.87). With that normal, e₃₁,f is −0.26 C/m² for a stretch along (x, y, z) = (0.00, 1.00, 0.00), against +0.05 for one across that. Of the −0.26, −0.84 comes from the electrons with the atoms held, and +0.58 from the atoms' shifts, to which the vibration at 454 cm⁻¹ (94% F, by kinetic energy) gives +0.69. The harvesting figure e₃₁,f²/ε is up to 0.12 GPa, with the normal along (x, y, z) = (0.72, 0.50, 0.47), where e₃₁,f is 0.11 C/m² in size and the film's relative permittivity is 10.5.", "In size, the largest longitudinal d is 3.8 pC/N, along (x, y, z) = (0.93, 0.00, 0.38). The largest voltage coefficient g of a plate with electrodes on its faces, which is d over the free crystal's permittivity, both along its normal, is 41.3 mV m/N, along (x, y, z) = (0.82, 0.00, 0.57). The largest shear coefficient of any cut is 10.2 pC/N in size, with the field along (x, y, z) = (−0.79, 0.00, 0.61), and the shear in the plane normal to the field. The hydrostatic coefficient, which is the polarisation that an equal pressure on all sides gives, is 2.0 pC/N in size.", "A run warned that its k-mesh is coarse for the Berry phase, since the states at two neighbouring points overlap by only 0.29. So e and the figures that follow from it may be off, by an amount that we haven't tested.", "The remaining notes are on the crystal's structure and ground state.", "In r²SCAN, a gap as narrow as this crystal's is often half the real one, or less."]}, "run_times": {"this_property": ["r²SCAN DFPT Γ-point phonons, permittivity and Born charges with their ground state (20 atoms, 120 k-points, 800-point k-mesh for the field's response in a reduced basis): 82 min on 32 vCPUs (Intel Xeon).", "r²SCAN DFPT permittivity and Born charges with their ground state (20 atoms, 540 k-points, 2,900-point k-mesh for the density and further k-points of its own for the field's response): 66 min on 32 vCPUs (Intel Xeon).", "r²SCAN single point with Berry-phase polarisation, 9 runs (20 atoms, 252 k-points): 21 to 70 s each on 16 vCPUs, summing to 6.8 min.", "Together these used 80 vCPU-hours."]}}